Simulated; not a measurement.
{"material": "amorphous Si₀.₉Al₀.₁O₁.₄₂N₀.₃₅ on Si₃Ge", "family": "amorphous insulators on silicon, germanium and other cubic channels", "design": {"channel": "Si3Ge", "host": "Si", "guest": "Al", "share": 0.1, "nitrogen": 0.2}, "what": "one periodic stack of amorphous Si₀.₉Al₀.₁O₁.₄₂N₀.₃₅ and Si₃Ge(001), with two interfaces", "formula": "Al5Ge24N21O82Si109", "method": "A stack is periodic, with two abrupt interfaces on Si₃Ge(001), and has no native oxide, interlayer, hydrogen or fixed charge. The insulator has just enough extra anions to take the electrons of the faces' cut bonds. The channel is an unstrained, ordered cell of eight atoms, and not a random alloy. The insulator was melted and quenched between the faces by the learned potential PET-MAD, with every mass set to 25 u, under restraints that keep the channel whole, its back bonds free of anions, the anions apart and the film unpolarised. Then r²SCAN relaxed it for up to about eight steps at one k-point, with the channel's inner planes held, and lined up the two sides by the potentials at their atoms. The insulator's edges are medians over 6 cells of the glass alone, which PET-MAD quenched and r²SCAN relaxed. They are from PBE0 with 1/ε∞ of exact exchange, in one snapshot of PET-MAD's zero-point and 300 K vibrations. The channel's edges are HSE06's at r²SCAN's lattice, with the valence edge raised as spin–orbit coupling raises r²SCAN's. The code is our DFT code, but for the channel's lattice and spin–orbit shift and the glass's ε∞, which are VASP's.", "check_against_measurements": {"summary": "This method failed its check, against internal photoemission from one group on 12 channels and photoemission from seven groups on silicon. Between channels, a change in the insulator's conduction edge over the channel's valence edge was 0.68 eV off (root mean square), where 0.5 was allowed and predicting no change gives 0.70. A change of insulator was 0.69 eV off for electrons, against 0.64, and 0.87 for holes, against 0.92. Without silica, both were about twice as far off as predicting no change. Against internal photoemission, the conduction edges of insulators other than silica lay 0.5 eV too low on silicon, on average, and 0.5 eV too high on germanium. Barriers for holes were 0.7 eV too high on average, and Al₂O₃'s and HfO₂'s on silicon 0.9 to 2.3 eV too high. Nine of the alloy channels weren't compared, SiGe among them. The channel's gap, which the barrier for electrons subtracts, is unchecked, as are the density, the permittivity and the bonds.", "properties": {}}, "caveats": ["The potential feels no long-range field, and it sets where the ions near the interface end up, and so the interface's dipole. Melting eight pairs again in r²SCAN moved their mean barriers by up to 0.7 eV, and the standard errors leave that out.", "A stack has a gap if r²SCAN gives it over 0.3 eV at its one k-point. The others are averaged in, and the mean is unsound if they are the majority.", "By our own rule, a cell is partly crystallised if its cations' strongest Bragg peak is over half a perfect crystal's. Glassy ones have 0.15 to 0.4 of it, and some lie between.", "The hybrid's gaps of these glasses can miss those of real films by about 2 eV either way. Silica's is 9.9 eV against a measured 8.9 (Afanas'ev and Stesmans, 2000)."], "against_photoemission": "This very pair wasn't compared. In the check's SiO₂ on Si, the insulator's conduction edge over the channel's valence edge is 0.11 eV below the median of 3 series of measurements (whose values span 0.2 eV), and the barrier for holes is 1.13 eV above the median of 5 series of measurements (whose values span 0.5 eV). Nitrogen moves the valence edge, and this design may miss by another amount.", "this_stack": {"electron_barrier_ev": null, "hole_barrier_ev": null, "r2scan_gap_at_one_k_point_ev": 0.059}, "mean_of_all_stacks": {"electron_barrier_ev": null, "hole_barrier_ev": null, "percent_with_a_gap": 40.0}, "partly_crystallised": false, "strongest_bragg_peak_of_the_cations": 0.169, "mean_atom_of_the_channel_faces": {"bonds_to_insulator_anions": 2.0, "bonds_to_insulator_cations": 0.125, "bonds_along_the_face": 0.0, "share_with_under_four_bonds": 0.0}, "largest_force_left_ev_angstrom": 0.038, "quench_ps": 13.8, "structure_from_learned_potential": {"lattice_angstrom": [[10.99, 0.0, 0.0], [0.0, 10.99, 0.0], [0.0, 0.0, 32.925]], "sites_fractional": [["Si", 0.0398, 0.0374, 0.4207], ["Si", 0.2713, 0.217, 0.4268], ["Si", 0.0403, 0.5198, 0.4199], ["Si", 0.237, 0.7272, 0.4197], ["Si", 0.527, 0.0393, 0.4272], ["Si", 0.7222, 0.2443, 0.4111], ["Si", 0.5303, 0.5123, 0.4111], ["Si", 0.7355, 0.7114, 0.4226], ["Ge", 0.1475, 0.3679, 0.3827], ["Si", 0.3891, 0.1186, 0.3771], ["Ge", 0.1263, 0.8751, 0.3803], ["Si", 0.3816, 0.6296, 0.3772], ["Ge", 0.6259, 0.3764, 0.3663], ["Si", 0.8822, 0.1297, 0.379], ["Ge", 0.6334, 0.8795, 0.386], ["Si", 0.8865, 0.6223, 0.3792], ["Si", 0.0052, 0.2552, 0.3367], ["Ge", 0.2531, 0.9992, 0.3353], ["Si", 1.0, 0.7531, 0.3358], ["Ge", 0.2565, 0.5007, 0.3352], ["Si", 0.4949, 0.2467, 0.3318], ["Ge", 0.7559, 0.9999, 0.3368], ["Si", 0.5045, 0.7592, 0.337], ["Ge", 0.7621, 0.5076, 0.3321], ["Si", 0.1236, 0.1264, 0.2921], ["Si", 0.3764, 0.3736, 0.2921], ["Si", 0.1236, 0.6264, 0.2921], ["Si", 0.3764, 0.8736, 0.2921], ["Si", 0.6236, 0.1264, 0.2921], ["Si", 0.8764, 0.3736, 0.2921], ["Si", 0.6236, 0.6264, 0.2921], ["Si", 0.8764, 0.8736, 0.2921], ["Si", 0.9986, 0.0014, 0.2513], ["Si", 0.2514, 0.2486, 0.2513], ["Si", 0.9986, 0.5014, 0.2513], ["Si", 0.2514, 0.7486, 0.2513], ["Si", 0.4986, 0.0014, 0.2513], ["Si", 0.7514, 0.2486, 0.2513], ["Si", 0.4986, 0.5014, 0.2513], ["Si", 0.7514, 0.7486, 0.2513], ["Ge", 0.1236, 0.3736, 0.2095], ["Si", 0.3764, 0.1264, 0.2095], ["Ge", 0.1236, 0.8736, 0.2095], ["Si", 0.3764, 0.6264, 0.2095], ["Ge", 0.6236, 0.3736, 0.2095], ["Si", 0.8764, 0.1264, 0.2095], ["Ge", 0.6236, 0.8736, 0.2095], ["Si", 0.8764, 0.6264, 0.2095], ["Si", 0.9986, 0.2486, 0.1669], ["Ge", 0.2514, 0.0014, 0.1669], ["Si", 0.9986, 0.7486, 0.1669], ["Ge", 0.2514, 0.5014, 0.1669], ["Si", 0.4986, 0.2486, 0.1669], ["Ge", 0.7514, 0.0014, 0.1669], ["Si", 0.4986, 0.7486, 0.1669], ["Ge", 0.7514, 0.5014, 0.1669], ["Si", 0.1236, 0.1264, 0.1252], ["Si", 0.3764, 0.3736, 0.1252], ["Si", 0.1236, 0.6264, 0.1252], ["Si", 0.3764, 0.8736, 0.1252], ["Si", 0.6236, 0.1264, 0.1252], ["Si", 0.8764, 0.3736, 0.1252], ["Si", 0.6236, 0.6264, 0.1252], ["Si", 0.8764, 0.8736, 0.1252], ["Si", 0.9944, 0.0018, 0.0807], ["Si", 0.2453, 0.2522, 0.0859], ["Si", 0.9931, 0.5054, 0.0857], ["Si", 0.2519, 0.7448, 0.084], ["Si", 0.4972, 0.005, 0.0862], ["Si", 0.741, 0.2566, 0.0855], ["Si", 0.4941, 0.5078, 0.0828], ["Si", 0.7527, 0.7489, 0.0844], ["Ge", 0.1035, 0.3651, 0.0463], ["Si", 0.3833, 0.1431, 0.0472], ["Ge", 0.1234, 0.8598, 0.0413], ["Si", 0.374, 0.6306, 0.0373], ["Ge", 0.6028, 0.3673, 0.0423], ["Si", 0.8525, 0.1319, 0.0423], ["Ge", 0.618, 0.871, 0.0466], ["Si", 0.876, 0.6278, 0.0421], ["Si", 0.9514, 0.2788, 0.0012], ["Ge", 0.2799, 0.99, 0.0099], ["Si", 0.0273, 0.7079, 0.9965], ["Ge", 0.234, 0.4832, 0.0041], ["Si", 0.4486, 0.2826, 0.9892], ["Ge", 0.704, 0.0213, 0.0017], ["Si", 0.4833, 0.7878, 0.9971], ["Ge", 0.7426, 0.4936, 0.003], ["O", 0.9822, 0.8764, 0.7963], ["O", 0.479, 0.65, 0.8181], ["O", 0.7588, 0.737, 0.6894], ["N", 0.3658, 0.2226, 0.4734], ["Al", 0.0819, 0.7491, 0.5657], ["Si", 0.6522, 0.9049, 0.886], ["Al", 0.7711, 0.0935, 0.5661], ["Si", 0.4471, 0.9041, 0.6485], ["O", 0.9921, 0.2948, 0.7867], ["O", 0.1668, 0.6724, 0.9039], ["O", 0.6672, 0.0801, 0.6062], ["O", 0.6786, 0.5651, 0.9624], ["O", 0.8706, 0.0937, 0.7855], ["N", 0.4798, 0.9137, 0.8121], ["O", 0.6287, 0.33, 0.6863], ["Al", 0.5152, 0.4306, 0.697], ["O", 0.1718, 0.0613, 0.9776], ["Si", 0.83, 0.5894, 0.8656], ["O", 0.7942, 0.7435, 0.4668], ["O", 0.3209, 0.7748, 0.8566], ["O", 0.0692, 0.0676, 0.6482], ["Si", 0.7143, 0.8763, 0.7038], ["O", 0.3156, 0.9587, 0.757], ["O", 0.7197, 0.6423, 0.6168], ["Si", 0.5118, 0.2888, 0.4674], ["O", 0.3299, 0.8734, 0.6775], ["O", 0.842, 0.942, 0.9841], ["O", 0.4041, 0.3663, 0.8167], ["Si", 0.3097, 0.3924, 0.8524], ["N", 0.2714, 0.9862, 0.5145], ["O", 0.7886, 0.3507, 0.4379], ["O", 0.4357, 0.8024, 0.5265], ["O", 0.6644, 0.4573, 0.5706], ["O", 0.7789, 0.8943, 0.9112], ["Si", 0.9504, 0.0896, 0.502], ["O", 0.7387, 0.6406, 0.8985], ["O", 0.1553, 0.1252, 0.4351], ["Si", 0.1368, 0.1595, 0.6782], ["Si", 0.7205, 0.6111, 0.6649], ["O", 0.2749, 0.5328, 0.8518], ["N", 0.9752, 0.7671, 0.9514], ["O", 0.0053, 0.6678, 0.7002], ["N", 0.2845, 0.0776, 0.8323], ["O", 0.9943, 0.0091, 0.9255], ["Si", 0.3892, 0.1291, 0.5937], ["Si", 0.793, 0.5774, 0.792], ["Si", 0.9293, 0.1899, 0.8156], ["N", 0.573, 0.583, 0.6806], ["O", 0.1214, 0.5964, 0.9849], ["Si", 0.5126, 0.7101, 0.699], ["N", 0.3015, 0.3439, 0.9762], ["Si", 0.4626, 0.7752, 0.8427], ["O", 0.9851, 0.8457, 0.6479], ["Si", 0.0854, 0.1102, 0.9428], ["O", 0.7246, 0.6771, 0.5384], ["O", 0.8128, 0.2275, 0.6536], ["N", 0.4603, 0.9881, 0.4721], ["Si", 0.0046, 0.8147, 0.6956], ["O", 0.48, 0.4183, 0.4459], ["O", 0.5435, 0.3563, 0.9579], ["O", 0.4541, 0.1565, 0.7773], ["Si", 0.9856, 0.767, 0.8269], ["Si", 0.3633, 0.8769, 0.4918], ["Si", 0.7673, 0.0913, 0.6416], ["O", 0.3945, 0.2654, 0.6119], ["Si", 0.4092, 0.7335, 0.5692], ["O", 0.8264, 0.2432, 0.8466], ["N", 0.4125, 0.9217, 0.9801], ["O", 0.836, 0.3013, 0.7274], ["O", 0.5128, 0.5451, 0.9077], ["N", 0.8551, 0.6836, 0.8246], ["Si", 0.199, 0.5804, 0.5965], ["O", 0.4506, 0.1241, 0.5478], ["O", 0.8087, 0.4287, 0.5105], ["Si", 0.2213, 0.6674, 0.8575], ["Si", 0.6092, 0.6514, 0.9218], ["O", 0.8937, 0.5512, 0.7581], ["O", 0.668, 0.5994, 0.7686], ["O", 0.44, 0.0403, 0.63], ["O", 0.1379, 0.6246, 0.4344], ["O", 0.5852, 0.3215, 0.5086], ["N", 0.3795, 0.3426, 0.8959], ["Si", 0.8967, 0.9031, 0.9404], ["O", 0.9295, 0.2276, 0.4851], ["O", 0.2992, 0.7862, 0.4602], ["O", 0.5683, 0.006, 0.9111], ["O", 0.2467, 0.1, 0.5852], ["N", 0.2615, 0.6871, 0.5689], ["O", 0.049, 0.1921, 0.7159], ["O", 0.2591, 0.461, 0.6121], ["Si", 0.3058, 0.347, 0.6403], ["Si", 0.179, 0.164, 0.8493], ["Si", 0.7027, 0.359, 0.5368], ["O", 0.8785, 0.0342, 0.6095], ["Si", 0.8845, 0.3634, 0.4747], ["O", 0.1134, 0.689, 0.8244], ["O", 0.8951, 0.8875, 0.7186], ["O", 0.4973, 0.4176, 0.7526], ["Si", 0.4943, 0.2981, 0.7859], ["O", 0.8354, 0.0282, 0.5242], ["O", 0.6295, 0.2929, 0.8049], ["Si", 0.8429, 0.7131, 0.5119], ["O", 0.988, 0.8071, 0.8754], ["O", 0.436, 0.678, 0.7382], ["Si", 0.715, 0.3388, 0.8423], ["N", 0.775, 0.4785, 0.8337], ["O", 0.1837, 0.2767, 0.6539], ["O", 0.6293, 0.6083, 0.431], ["N", 0.4179, 0.1585, 0.9551], ["N", 0.9786, 0.7265, 0.5257], ["Si", 0.9804, 0.304, 0.7377], ["O", 0.7654, 0.245, 0.5567], ["O", 0.438, 0.8169, 0.6092], ["O", 0.1272, 0.8739, 0.7146], ["N", 0.8191, 0.4953, 0.6792], ["O", 0.0358, 0.1349, 0.8454], ["O", 0.5109, 0.628, 0.573], ["Si", 0.5223, 0.3985, 0.9107], ["O", 0.2494, 0.0864, 0.6975], ["Si", 0.7726, 0.3396, 0.6846], ["O", 0.6324, 0.3431, 0.8836], ["O", 0.9798, 0.9998, 0.4639], ["N", 0.601, 0.1804, 0.44], ["O", 0.064, 0.623, 0.6029], ["Si", 0.1686, 0.0198, 0.5524], ["O", 0.8596, 0.3849, 0.9875], ["Si", 0.6558, 0.603, 0.5745], ["O", 0.065, 0.1073, 0.5325], ["O", 0.5557, 0.7439, 0.9577], ["Si", 0.9387, 0.5403, 0.7115], ["Si", 0.3129, 0.252, 0.9314], ["Al", 0.5127, 0.5812, 0.7732], ["O", 0.991, 0.4565, 0.4619], ["O", 0.0108, 0.2265, 0.9593], ["O", 0.0343, 0.4272, 0.716], ["Si", 0.3749, 0.0312, 0.7958], ["N", 0.0943, 0.9125, 0.5804], ["N", 0.5572, 0.8517, 0.684], ["Si", 0.6257, 0.9277, 0.7987], ["Si", 0.504, 0.0297, 0.9545], ["Al", 0.8734, 0.948, 0.7677], ["O", 0.1891, 0.3114, 0.8468], ["O", 0.6993, 0.9545, 0.8404], ["Si", 0.0116, 0.964, 0.6199], ["N", 0.7046, 0.9064, 0.7572], ["O", 0.1913, 0.1726, 0.9099], ["O", 0.9547, 0.5737, 0.8927], ["N", 0.5657, 0.7787, 0.8818], ["Si", 0.255, 0.9466, 0.7128], ["Si", 0.3841, 0.0934, 0.5036], ["O", 0.7404, 0.0046, 0.6796], ["O", 0.3739, 0.4, 0.6786], ["Si", 0.0232, 0.6985, 0.9074]]}, "structure_after_r2scan": {"lattice_angstrom": [[10.99, 0.0, 0.0], [0.0, 10.99, 0.0], [0.0, 0.0, 32.925]], "sites_fractional": [["Si", 0.0355, 0.0344, 0.4184], ["Si", 0.2672, 0.2141, 0.4244], ["Si", 0.0375, 0.518, 0.4186], ["Si", 0.2358, 0.7248, 0.4179], ["Si", 0.5234, 0.036, 0.4253], ["Si", 0.7197, 0.2423, 0.4093], ["Si", 0.5275, 0.5091, 0.4089], ["Si", 0.733, 0.7085, 0.4206], ["Ge", 0.1454, 0.3668, 0.3817], ["Si", 0.3873, 0.1164, 0.3755], ["Ge", 0.1247, 0.873, 0.3792], ["Si", 0.3799, 0.6278, 0.3758], ["Ge", 0.6243, 0.3742, 0.3642], ["Si", 0.88, 0.1283, 0.3777], ["Ge", 0.632, 0.8774, 0.3851], ["Si", 0.8849, 0.6207, 0.3782], ["Si", 0.0041, 0.2541, 0.3361], ["Ge", 0.2515, 0.9985, 0.3344], ["Si", 0.9988, 0.7512, 0.335], ["Ge", 0.2547, 0.4998, 0.3344], ["Si", 0.4926, 0.2445, 0.3307], ["Ge", 0.7542, 0.9988, 0.3361], ["Si", 0.5037, 0.7578, 0.3364], ["Ge", 0.7612, 0.5074, 0.3313], ["Si", 0.1236, 0.1264, 0.2921], ["Si", 0.3764, 0.3736, 0.2921], ["Si", 0.1236, 0.6264, 0.2921], ["Si", 0.3764, 0.8736, 0.2921], ["Si", 0.6236, 0.1264, 0.2921], ["Si", 0.8764, 0.3736, 0.2921], ["Si", 0.6236, 0.6264, 0.2921], ["Si", 0.8764, 0.8736, 0.2921], ["Si", 0.9986, 0.0014, 0.2513], ["Si", 0.2514, 0.2486, 0.2513], ["Si", 0.9986, 0.5014, 0.2513], ["Si", 0.2514, 0.7486, 0.2513], ["Si", 0.4986, 0.0014, 0.2513], ["Si", 0.7514, 0.2486, 0.2513], ["Si", 0.4986, 0.5014, 0.2513], ["Si", 0.7514, 0.7486, 0.2513], ["Ge", 0.1236, 0.3736, 0.2095], ["Si", 0.3764, 0.1264, 0.2095], ["Ge", 0.1236, 0.8736, 0.2095], ["Si", 0.3764, 0.6264, 0.2095], ["Ge", 0.6236, 0.3736, 0.2095], ["Si", 0.8764, 0.1264, 0.2095], ["Ge", 0.6236, 0.8736, 0.2095], ["Si", 0.8764, 0.6264, 0.2095], ["Si", 0.9986, 0.2486, 0.1669], ["Ge", 0.2514, 0.0014, 0.1669], ["Si", 0.9986, 0.7486, 0.1669], ["Ge", 0.2514, 0.5014, 0.1669], ["Si", 0.4986, 0.2486, 0.1669], ["Ge", 0.7514, 0.0014, 0.1669], ["Si", 0.4986, 0.7486, 0.1669], ["Ge", 0.7514, 0.5014, 0.1669], ["Si", 0.1236, 0.1264, 0.1252], ["Si", 0.3764, 0.3736, 0.1252], ["Si", 0.1236, 0.6264, 0.1252], ["Si", 0.3764, 0.8736, 0.1252], ["Si", 0.6236, 0.1264, 0.1252], ["Si", 0.8764, 0.3736, 0.1252], ["Si", 0.6236, 0.6264, 0.1252], ["Si", 0.8764, 0.8736, 0.1252], ["Si", 0.9949, 0.0021, 0.0804], ["Si", 0.2445, 0.2542, 0.0854], ["Si", 0.9939, 0.5037, 0.085], ["Si", 0.251, 0.746, 0.0834], ["Si", 0.5002, 0.0032, 0.0856], ["Si", 0.7416, 0.2548, 0.0848], ["Si", 0.4927, 0.5083, 0.0825], ["Si", 0.7527, 0.7485, 0.084], ["Ge", 0.1039, 0.3643, 0.044], ["Si", 0.3797, 0.1381, 0.0474], ["Ge", 0.1227, 0.8608, 0.0398], ["Si", 0.3747, 0.6325, 0.0365], ["Ge", 0.6049, 0.3704, 0.0416], ["Si", 0.8548, 0.1316, 0.0413], ["Ge", 0.6194, 0.8687, 0.0447], ["Si", 0.8765, 0.627, 0.0412], ["Si", 0.9507, 0.2775, 0.999], ["Ge", 0.2823, 0.987, 0.008], ["Si", 0.028, 0.7066, 0.9951], ["Ge", 0.2364, 0.4851, 0.0032], ["Si", 0.4578, 0.2885, 0.9868], ["Ge", 0.7084, 0.0203, 0.0006], ["Si", 0.4839, 0.7853, 0.995], ["Ge", 0.7474, 0.494, 0.0009], ["O", 0.9862, 0.8683, 0.7925], ["O", 0.4819, 0.6464, 0.8166], ["O", 0.7579, 0.7342, 0.6865], ["N", 0.3608, 0.2197, 0.4704], ["Al", 0.0771, 0.7457, 0.5634], ["Si", 0.6551, 0.904, 0.8846], ["Al", 0.7677, 0.0885, 0.5642], ["Si", 0.4462, 0.8995, 0.6472], ["O", 0.9926, 0.292, 0.7838], ["O", 0.1694, 0.6687, 0.902], ["O", 0.6635, 0.078, 0.6042], ["O", 0.6781, 0.5682, 0.9618], ["O", 0.877, 0.089, 0.7828], ["N", 0.4801, 0.9092, 0.8092], ["O", 0.6262, 0.3283, 0.6826], ["Al", 0.5132, 0.4283, 0.6949], ["O", 0.1784, 0.0612, 0.9749], ["Si", 0.8321, 0.5857, 0.8634], ["O", 0.7899, 0.7397, 0.4649], ["O", 0.3232, 0.7711, 0.8547], ["O", 0.0653, 0.0664, 0.6447], ["Si", 0.7165, 0.8739, 0.7021], ["O", 0.3135, 0.9577, 0.755], ["O", 0.7162, 0.6389, 0.6143], ["Si", 0.5071, 0.2856, 0.4652], ["O", 0.3288, 0.868, 0.676], ["O", 0.8437, 0.9399, 0.9819], ["O", 0.4116, 0.3648, 0.8158], ["Si", 0.3136, 0.3889, 0.8509], ["N", 0.2646, 0.9834, 0.5113], ["O", 0.7851, 0.3506, 0.4354], ["O", 0.4312, 0.8025, 0.5254], ["O", 0.6593, 0.4525, 0.5684], ["O", 0.7833, 0.8911, 0.9085], ["Si", 0.9441, 0.0857, 0.4996], ["O", 0.7408, 0.6342, 0.8968], ["O", 0.1514, 0.122, 0.4316], ["Si", 0.1347, 0.1551, 0.6754], ["Si", 0.7178, 0.6084, 0.6627], ["O", 0.2785, 0.5292, 0.8496], ["N", 0.9774, 0.7646, 0.9493], ["O", 0.0044, 0.6636, 0.6964], ["N", 0.2857, 0.0726, 0.8312], ["O", 0.9979, 0.0066, 0.9238], ["Si", 0.3846, 0.1244, 0.5913], ["Si", 0.7939, 0.5754, 0.7899], ["Si", 0.9326, 0.1864, 0.8133], ["N", 0.57, 0.581, 0.6777], ["O", 0.1218, 0.5957, 0.9832], ["Si", 0.5134, 0.7075, 0.6979], ["N", 0.3087, 0.3467, 0.9749], ["Si", 0.4649, 0.7719, 0.841], ["O", 0.9813, 0.8427, 0.6454], ["Si", 0.0882, 0.1085, 0.9411], ["O", 0.7213, 0.6707, 0.536], ["O", 0.8107, 0.2257, 0.6505], ["N", 0.4548, 0.9861, 0.4697], ["Si", 0.0022, 0.8107, 0.6932], ["O", 0.4766, 0.4154, 0.4435], ["O", 0.5526, 0.3556, 0.9547], ["O", 0.4541, 0.153, 0.7753], ["Si", 0.9894, 0.7623, 0.8247], ["Si", 0.3599, 0.8747, 0.4902], ["Si", 0.7642, 0.0893, 0.6395], ["O", 0.3911, 0.2612, 0.609], ["Si", 0.4059, 0.7305, 0.5678], ["O", 0.8275, 0.2389, 0.8434], ["N", 0.4145, 0.9205, 0.9783], ["O", 0.834, 0.2974, 0.7245], ["O", 0.5161, 0.5423, 0.9047], ["N", 0.857, 0.6811, 0.8224], ["Si", 0.1951, 0.5768, 0.5944], ["O", 0.4453, 0.1201, 0.5451], ["O", 0.8037, 0.4242, 0.5083], ["Si", 0.224, 0.6634, 0.8558], ["Si", 0.6104, 0.6502, 0.9194], ["O", 0.894, 0.5519, 0.7553], ["O", 0.6687, 0.5944, 0.766], ["O", 0.4354, 0.0341, 0.627], ["O", 0.1361, 0.6223, 0.432], ["O", 0.5813, 0.3181, 0.506], ["N", 0.3824, 0.3382, 0.8945], ["Si", 0.8997, 0.9005, 0.9386], ["O", 0.9246, 0.223, 0.4813], ["O", 0.3003, 0.7808, 0.4583], ["O", 0.5717, 0.0039, 0.9104], ["O", 0.242, 0.0974, 0.5819], ["N", 0.2581, 0.6842, 0.5672], ["O", 0.0467, 0.1884, 0.7128], ["O", 0.2537, 0.4549, 0.6084], ["Si", 0.3035, 0.3437, 0.6376], ["Si", 0.1824, 0.1616, 0.8483], ["Si", 0.6981, 0.3545, 0.5348], ["O", 0.8742, 0.0306, 0.6066], ["Si", 0.8801, 0.3599, 0.4727], ["O", 0.1174, 0.6843, 0.8221], ["O", 0.8924, 0.8832, 0.7162], ["O", 0.4953, 0.4134, 0.75], ["Si", 0.4961, 0.2942, 0.7839], ["O", 0.8284, 0.0247, 0.5213], ["O", 0.6339, 0.2911, 0.8008], ["Si", 0.8397, 0.7099, 0.5102], ["O", 0.9926, 0.804, 0.8729], ["O", 0.4372, 0.6737, 0.7367], ["Si", 0.7172, 0.3357, 0.839], ["N", 0.7778, 0.4751, 0.831], ["O", 0.1825, 0.2721, 0.6511], ["O", 0.6269, 0.6052, 0.4278], ["N", 0.4241, 0.1596, 0.9551], ["N", 0.9778, 0.7241, 0.5219], ["Si", 0.9784, 0.3002, 0.735], ["O", 0.7613, 0.2394, 0.5535], ["O", 0.4365, 0.8108, 0.6079], ["O", 0.125, 0.8707, 0.7115], ["N", 0.8172, 0.4924, 0.6764], ["O", 0.0391, 0.134, 0.8433], ["O", 0.5073, 0.6241, 0.5696], ["Si", 0.5259, 0.3959, 0.9077], ["O", 0.2475, 0.0806, 0.6938], ["Si", 0.7703, 0.3371, 0.682], ["O", 0.6329, 0.3387, 0.8797], ["O", 0.9752, 0.996, 0.4614], ["N", 0.5964, 0.1781, 0.4368], ["O", 0.0589, 0.6168, 0.599], ["Si", 0.1626, 0.0166, 0.5499], ["O", 0.8595, 0.3829, 0.9838], ["Si", 0.6515, 0.5983, 0.5725], ["O", 0.0595, 0.1043, 0.5295], ["O", 0.5511, 0.7427, 0.9544], ["Si", 0.9368, 0.5374, 0.7089], ["Si", 0.3158, 0.2512, 0.931], ["Al", 0.5137, 0.5763, 0.772], ["O", 0.9877, 0.4527, 0.4599], ["O", 0.0129, 0.2241, 0.9577], ["O", 0.0313, 0.4232, 0.7128], ["Si", 0.3748, 0.0273, 0.7944], ["N", 0.0885, 0.9091, 0.5775], ["N", 0.5577, 0.8486, 0.682], ["Si", 0.6261, 0.9258, 0.7971], ["Si", 0.5095, 0.0289, 0.9543], ["Al", 0.8745, 0.9425, 0.7662], ["O", 0.1936, 0.3083, 0.8438], ["O", 0.6986, 0.9561, 0.8386], ["Si", 0.0074, 0.9609, 0.6175], ["N", 0.705, 0.9047, 0.7554], ["O", 0.1939, 0.1724, 0.9082], ["O", 0.9579, 0.5713, 0.8901], ["N", 0.5711, 0.7767, 0.879], ["Si", 0.2535, 0.9424, 0.711], ["Si", 0.3777, 0.0909, 0.5014], ["O", 0.7404, 0.0019, 0.6772], ["O", 0.373, 0.4003, 0.6748], ["Si", 0.0258, 0.6958, 0.9054]]}, "definitions": "The barrier for holes is the channel's valence edge less the insulator's, and that for electrons is the insulator's conduction edge less the channel's. By our own rule, the glass's valence edge passes over one filled level for every 20 anions, which in oxides usually puts it 0.2 to 0.7 eV under the highest, and with nitrogen can put it further. Its conduction edge passes over up to as many empty levels that are spread over fewer than ten atoms.", "notes_on_the_results": {"why_null": "Most of this design's stacks have no gap, so charge can cross their interfaces and pin the line-up. The mean barriers are left null, as are those of each stack with no gap."}, "run_times": ["r²SCAN and HSE06 on the channel's crystal in our DFT code (8 atoms): 120 s on 16 vCPUs (Intel Xeon).", "melt, quench and vibrations of the glass with PET-MAD, 6 runs (119 atoms): 1,418 to 2,712 s each on 4 vCPUs (AMD EPYC, Intel Xeon).", "r²SCAN relaxation of the glass in our DFT code, 6 runs (119 atoms): 96 to 355 s each on 16 vCPUs (AMD EPYC, Intel Xeon).", "levels of the glass in our DFT code, once with HSE06 and twice with dielectric-dependent PBE0, 6 runs (119 atoms): 161 to 348 s each on 16 vCPUs (AMD EPYC, Intel Xeon).", "melt and quench of the insulator on the channel with PET-MAD, 10 runs (241 atoms): 651 to 1,617 s each on 16 vCPUs (AMD EPYC, Intel Xeon).", "r²SCAN relaxation of the stack in our DFT code, 10 runs (241 atoms): 133 to 693 s each on 16 vCPUs (Intel Xeon)."]}